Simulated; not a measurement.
{"step": "CH3N(CH)CHCHN(CH2)CH2* → CH3N(C)CHCHN(CH2)CH2* + H*", "face": "δ-Ni₂Si(100)", "about": "Part of a network of reactions for the thermal atomic layer deposition of Ni2Si on itself. The slab was cut from the crystal at rev-vdW-DF2's lattice (a = 5.016, b = 3.715, c = 7.040 Å), and is 6.9 Å thick, with its lowest 44% of atoms held and Ni outermost. In rev-vdW-DF2 it had the lowest surface energy, by only 1 to 3%, of 57 endings of 9 low-index faces that aren't polar, each in its smallest cell, at chemical potentials midway between those of the film's equilibria with its two neighbouring solids. In rev-vdW-DF2's tests of this slab with Cl, CO and an adatom, a finer k-mesh than the energies' moved an energy of adsorption by up to 0.007 eV (0.5%), a wider cell (where the site was the same) by 0.009 eV (0.7%), and more held layers by 0.07 eV (5.0%), where the percentages are of those energies' mean size. The film is taken to be this form of the crystal, though it may grow in another, or be amorphous.", "method": "Plane-wave PAW DFT in our DFT code. rev-vdW-DF2 made the structures and vibrations, from starts that learned potentials proposed, and r²SCAN+rVV10, optB88-vdW and RPBE are single points on those structures. optB88-vdW is close kin to rev-vdW-DF2, so their agreement shows little, and RPBE has no dispersion, so it binds large fragments too weakly. A star marks what is adsorbed. Each fragment is alone in its cell on a clean face, where a film that grows is crowded and rough. Energies are electronic, with no zero-point energy unless they say so. The slab is Ni48Si24, with its lowest 32 atoms held, in a cell of 1.05 nm² by 25 Å, with a dipole correction. Its k-mesh is 2×2 shifted for structures and 3×3 for energies, which are extrapolated from a Gaussian smearing of 0.2 eV. Each energy had a search for lower electronic states. rev-vdW-DF2's also tested for a magnet, and the other methods have spin only where it found one. Wavenumbers are with the slab held still, so by the reduced mass the stretch of a bond to one of its atoms is too low, by up to about half where that atom is much the lighter. Reactants and products are each at their lowest found, and apart, from runs that aren't among those timed here. Atoms count as bonded within 1.22 times the sum of their covalent radii plus 0.1 Å, and hollows of different stacking aren't told apart.", "search": "The learned potential PET-MAD began 18 scans and 40 guesses with the bonds half made, and refined the lowest, which it also tried at 24 other places. Another learned potential climbed from 32 copies of the lowest tops. DFT tried 4 of the lowest paths, and a lower one may exist. Moves between sites and conformers are taken to be faster than the step. One calculator jumped between all these structures, which is the likely cause of any warning on its trajectory's energy.", "known_errors": ["Against 15 barriers of small molecules on Ru, Rh, Ir and NiAl, derived from measurements (three are those of functionals that match molecular beams, one of them RPBE), the mean absolute error was 0.41 eV (46% of the mean size) in rev-vdW-DF2, 0.50 (55%) in r²SCAN+rVV10, 0.35 (39%) in optB88-vdW and 0.16 (18%) in RPBE. On average rev-vdW-DF2 put the 7 from the gas 0.56 eV (77%) too low, the 5 splittings on the surface 0.29 eV (31%) too low and the 3 recombinations 0.28 eV (22%) too high. In rev-vdW-DF2, 29 differences between them of over 0.2 eV (0.87 on average) were 58% off, and 86% had the right sign. So rev-vdW-DF2 missed our pass mark (0.2 eV and 25%, with differences under 50% off and 85% right in sign). RPBE met it. Trends between faces are barely tested. No measured case had a halogen, a precursor or a large ligand, or was on Mo or a silicide.", "A random 162 steps were searched again on PET-MAD alone, about three times as hard and from another seed. In rev-vdW-DF2 its top was over 0.1 eV lower (about 14% of a typical barrier) in 24, and that much higher in 11. Only 10 of the lower ones were converged saddles that lead to the products, and those were at most 0.5 eV lower.", "As a test of the program alone, VASP made r²SCAN+rVV10 single points on the same structures for 1099 steps of smaller fragments without spin. Its barriers differed from our DFT code's by a mean 0.004 eV (0.6% of their mean size), and by at most 0.03."], "outcome": "The top is a saddle that was converged on DFT's forces, with a negative curvature along its mode. DFT relaxations from its two sides gave the structures before and after it. Those could stop at 0.05 eV/Å, so either may be a shelf and no true minimum.", "top_above_the_reactants_eV": {"rev-vdW-DF2": 0.9, "r²SCAN+rVV10": 0.91, "optB88-vdW": 0.97, "RPBE": 1.09, "range": "0.19 eV, 20% of their mean size (0.07 eV without RPBE)"}, "reaction_energy_eV": {"rev-vdW-DF2": 0.45, "r²SCAN+rVV10": 0.39, "optB88-vdW": 0.55, "RPBE": 0.38, "range": "0.17 eV, 38% of their mean size (0.16 eV without RPBE)", "signs": "agree"}, "rates": {"about": "By transition-state theory, at kT/h over the highest in free energy of the top and the two sides, with no tunnelling, diffusion or count of equivalent paths. Where two fragments meet, a constant is per site, and is to be multiplied by both coverages. The adsorbate's atoms vibrate harmonically on a rigid slab, with imaginary modes and those under 50 cm⁻¹ raised to that, which understates the entropy of what is loosely bound.", "°C": [200, 300, 400], "forward": {"rev-vdW-DF2_zero_point_change_to_the_top_eV": -0.16, "rev-vdW-DF2_prefactor_over_the_top_at_300_°C_per_s": "8.6e+12", "log10_rate_constant_per_s": {"rev-vdW-DF2": [5.0, 6.5, 7.5], "r²SCAN+rVV10": [4.9, 6.3, 7.4], "optB88-vdW": [4.3, 5.8, 7.0], "RPBE": [3.0, 4.8, 6.1], "range": [2.0, 1.7, 1.4], "range_without_RPBE": [0.7, 0.7, 0.5]}}, "backward": {"rev-vdW-DF2_zero_point_change_to_the_top_eV": 0.01, "rev-vdW-DF2_prefactor_over_the_top_at_300_°C_per_s": "2.4e+12", "log10_rate_constant_per_s": {"rev-vdW-DF2": [7.5, 8.4, 9.0], "r²SCAN+rVV10": [6.7, 7.7, 8.4], "optB88-vdW": [7.8, 8.6, 9.2], "RPBE": [4.8, 6.1, 7.0], "range": [3.0, 2.5, 2.2], "range_without_RPBE": [1.1, 0.9, 0.8]}}}, "in_rev-vdW-DF2": {"apart": {"CH3N(CH)CHCHN(CH2)CH2*": "C to 1 Ni (×5)", "CH3N(C)CHCHN(CH2)CH2*": "C to 2 Ni and 1 Si; C to 1 Ni (×3)", "H*": "H to 2 Ni"}, "along_the_path": {"before": {"eV_against_the_top_on_the_structures_mesh": -0.63, "parting_C1–H2_Å": 1.13, "bonded": "C to 2 Ni and 1 Si; C to 1 Ni (×4)"}, "top": {"eV_against_the_top_on_the_structures_mesh": 0.0, "parting_C1–H2_Å": 1.83, "bonded": "C to 2 Ni and 1 Si; H to 1 Ni; C to 1 Ni (×4)"}, "after": {"eV_against_the_top_on_the_structures_mesh": -0.08, "parting_C1–H2_Å": 2.43, "bonded": "C to 2 Ni and 1 Si; H to 1 Ni; C to 1 Ni (×4)"}}, "at_the_top": {"bonds_to_the_slab_Å": {"C1–Ni(s)": [1.9, 1.95], "C1–Si(s)": [2.06], "H2–Ni(s)": [1.5], "C8–Ni(s)": [2.12], "C10–Ni(s)": [2.26], "C13–Ni(s)": [2.0], "C16–Ni(s)": [2.02]}, "own_bonds_Å": {"C1–N3": 1.37, "N3–C4": 1.46, "N3–C8": 1.43, "C8–C10": 1.42, "C10–N12": 1.38, "N12–C13": 1.43, "N12–C16": 1.42}, "bader_charge_e": -0.82, "bader_charges_e": {"C1": -0.17, "N3": -1.06, "C4": 0.32, "C8": 0.24, "C10": 0.35, "N12": -1.1, "C13": 0.2, "C16": 0.2}, "work_function_eV": {"clean": 4.95, "with_it": 3.97}, "d_band_centre_of_the_bonded_atoms_when_clean_eV": -1.41, "largest_move_of_a_slab_atom_Å": 0.48, "wavenumbers_cm-1": "571i 95 105 145 157 177 221 248 303 313 356 374 389 429 458 473 502 544 608 643 712 742 752 801 825 904 915 1006 1027 1079 1084 1102 1148 1192 1250 1270 1341 1371 1404 1407 1419 1425 1437 1483 1848 2826 2952 2993 2997 3035 3051 3058 3066 3083", "structure_Å": "C1 0.00 0.00 0.91; H2 0.31 -1.68 1.57; N3 0.48 0.79 1.92; C4 1.72 0.43 2.60; H5 2.59 0.60 1.93; H6 1.70 -0.64 2.86; H7 1.83 1.03 3.52; C8 0.25 2.20 1.80; H9 1.11 2.79 2.15; C10 -0.99 2.88 1.85; H11 -0.93 3.96 1.99; N12 -2.26 2.37 2.00; C13 -2.47 0.96 1.90; H14 -3.54 0.74 1.99; H15 -1.88 0.41 2.64; C16 -3.38 3.24 1.86; H17 -4.22 2.87 2.46; H18 -3.10 4.26 2.15; Si(s) 0.46 0.54 -1.03; Ni(s) -1.70 0.52 0.10; Ni(s) 0.71 -1.58 0.13; Ni(s) -0.10 2.72 -0.22; Ni(s) -4.33 3.37 0.08"}}, "run_times": ["a search for a fragment's poses with the learned potential PET-MAD (90 atoms): 942 s on 16 vCPUs (AMD EPYC).", "a search for a step's saddles with the learned potential PET-MAD (90 atoms): 585 s on 16 vCPUs (AMD EPYC).", "rev-vdW-DF2 search for a saddle and its ends in our DFT code, with the learned potential PET-MAD choosing the steps, 2 runs (90 atoms): 313 to 670 s each on 16 vCPUs (AMD EPYC).", "rev-vdW-DF2 relaxation of a slab in our DFT code (72 atoms): 23 s on 16 vCPUs (AMD EPYC).", "rev-vdW-DF2 single point on a slab in our DFT code, with a search for lower electronic states, 3 runs (72 to 90 atoms): 17 to 419 s each on 16 vCPUs (AMD EPYC).", "r²SCAN+rVV10 single point on a slab in our DFT code, with a search for lower electronic states, 2 runs (72 to 90 atoms): 100 to 277 s each on 16 vCPUs (AMD EPYC, Intel Xeon).", "optB88-vdW single point on a slab in our DFT code, with a search for lower electronic states, 2 runs (72 to 90 atoms): 37 to 54 s each on 16 vCPUs (AMD EPYC).", "RPBE single point on a slab in our DFT code, with a search for lower electronic states, 2 runs (72 to 90 atoms): 30 to 55 s each on 16 vCPUs (AMD EPYC, Intel Xeon).", "searches for saddles and their ends with a learned potential, and not DFT (90 atoms): 17 s on one shared H100.", "rev-vdW-DF2 force constants of an adsorbate by finite differences in our DFT code, 3 runs (90 atoms): 542 to 2,124 s each on 16 vCPUs (AMD EPYC, Intel Xeon)."]}